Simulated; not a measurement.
{"formula": "ZrPtZn2", "space_group": "Cmcm", "property": "electric field gradients and quadrupole couplings", "method": {"name": "r²SCAN", "program": "dft", "known_error": "These runs use's own PAW data, which differ from the ground state's."}, "notes": ["The gradients are for atoms at rest. Vzz is the tensor's principal value of largest size. A coupling is the size of eQVzz/h, for the isotope's tabulated quadrupole moment Q (Stone, IAEA, INDC(NDS)-0833, 2021).", "Spin–orbit coupling is left out, which can move the gradients at and beside Pt. In our tests it moved some heavy elements' by next to nothing, and Bi's in Bi₂Se₃ by over half.", "We haven't compared a gradient at Pt with measurement, so the known error doesn't cover it."], "caution": "Some of these results are doubtful; see the notes after them.", "values": {"sites": {"Zr": {"Vzz_1e21_V_per_m2": 7.19, "asymmetry": 0.56, "isotope": "91Zr", "quadrupole_coupling_size_MHz": 30.6, "highest_NQR_line_MHz": 8.71}, "Pt": {"Vzz_1e21_V_per_m2": -11.7, "asymmetry": 0.22, "Vzz_axis": "along a"}, "Zn": {"Vzz_1e21_V_per_m2": 2.84, "asymmetry": 0.72, "isotope": "67Zn", "quadrupole_coupling_size_MHz": 8.37, "highest_NQR_line_MHz": 2.32}}}, "structure": {"cell": {"a": 4.291, "b": 9.38, "c": 6.577}, "sites": [["Zr", "4c", 0, 0.085, 0.25], ["Pt", "4c", 0, 0.7909, 0.25], ["Zn", "8f", 0, 0.3752, 0.0567]], "relaxed_in": "r²SCAN", "starting_structure": "a calculated one from the Alexandria database"}, "ground_state": {"method": "r²SCAN", "program": "dft", "energy_above_hull_meV_per_atom": 64, "magnetic_order": "none"}, "notes_on_the_results": {"notes": ["By Löwdin's projections in the DFT code, Pt's d orbitals hold 9.14 electrons, and dxy + dx²−y² − (dxz + dyz)/2 − dz² is −0.02, with z along the axis of Vzz. These counts move charge from anions to cations, so they compare only between sites with like neighbours, and to about 0.03 electron. A positive imbalance makes Vzz more positive, but uneven p orbitals, which aren't counted, often outweigh it.", "The gradient at Pt is what is left of large parts that cancel.", "At Zr and Zn, a coarser mesh of k-points may change the gradient by up to a quarter, or by 0.04 × 10²¹ V/m² where it is small.", "The remaining notes are on the crystal's structure and ground state.", "The crystal's relaxation began in space group P2_1/m with 8 atoms in the primitive cell, and ended within 0.03 Å of the higher symmetry of space group Cmcm."]}, "run_times": {"this_property": ["r²SCAN single point with electric field gradients (8 atoms, 3,072 k-points): 45 s on 16 vCPUs (Intel Xeon).", "r²SCAN single point with electric field gradients on a coarser k-mesh as a check (8 atoms, 1,408 k-points): 65 s on 4 vCPUs (Intel Xeon).", "r²SCAN single point (8 atoms, 720 k-points): 21 s on 16 vCPUs (Intel Xeon).", "Together these used 22 vCPU-minutes."]}}